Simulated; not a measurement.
{"formula": "CaPd2P2", "space_group": "I4/mmm", "property": "dilute substitutional solute", "of": {"solute": "Te"}, "method": {"name": "r²SCAN supercell, relaxed in a fixed cell and corrected for its strain", "program": "dft", "known_error": "In pure non-magnetic metals, plain r²SCAN missed 22 measured heats of solution by 0.13 eV on average and up to 0.5, 32 changes of volume by 0.6 Å³ and up to 3.8, with transition metals' the worst, and 18 bindings with a vacancy by 0.07 eV and up to 0.2, and all three heats at saturation were 0.3 to 0.7 eV too high; no compound was checked."}, "notes": ["One atom of Te took the place of one of P or Ca or Pd in a supercell of 50 atoms that repeats every 9.3 Å, and the atoms were relaxed in the fixed cell. Each of three unlike sites was calculated."], "caution": "Some of these results are doubtful; see the notes after them.", "structure": {"cell": {"a": 4.143, "c": 9.705}, "sites": [["Ca", "2a", 0, 0, 0], ["Pd", "4d", 0, 0.5, 0.25], ["P", "4e", 0, 0, 0.3884]], "relaxed_in": "r²SCAN", "starting_structure": "a calculated one from the Materials Project"}, "values": {"replaces": "P", "heat_of_solution_from_its_element_eV": 0.55, "chemical_potential_of_the_replaced_atom_for_that_heat_from_its_element_eV": -0.46, "heat_of_solution_at_saturation_eV": 1.83, "change_of_volume_Å3_per_solute_atom": 18.5}, "ground_state": {"method": "r²SCAN", "program": "dft", "energy_above_hull_meV_per_atom": 0, "magnetic_order": "none"}, "notes_on_the_results": {"notes": ["Its heat of solution on P is 0.55 eV, counted from trigonal Te (space group P3_121). That is for the growth of the host that favours the solute most, with a chemical potential, counted from the element at 0 K, of −0.46 eV for P, in equilibrium with solid Ca₂Pd₄P₃ (structure by analogy). The heat would be 2.54 eV on Ca and 3.00 eV on Pd, in the growth that favours each. So those differences needn't be site preferences. The Te prefers the site of P to that of Ca by 1.99 eV where the host is grown poorest in P or Ca, and the site of P to that of Ca by 2.06 eV where it is poorest in Pd. At saturation the heat on P is 1.83 eV, with chemical potentials, counted from the elements at 0 K, of −1.28 eV for Te and −0.46 eV for P, in equilibrium with solid PdP₂ from the Materials Project, solid Ca₂Pd₄P₃ (structure by analogy) and solid CaTe from the Materials Project. That heat depends on how stable solid Ca₂Pd₄P₃ really is, for which only a predicted structure was used. The higher the heat at saturation, the less dissolves.", "With the Te on P, relaxing moves the nearest atoms: 1 P by 0.30 Å outwards; 4 Pd by 0.30 Å outwards. The Te ends 0.06 Å off the site, and as nearest neighbours has 1 P at 2.53 Å and 4 Pd at 2.73 Å. By the cell's stress and the host's bulk modulus, each atom of Te would swell the crystal by 18.5 Å³, or 111% of a mean atom's volume. For the fixed cell's strain, 0.10 eV has been taken off its energy there. For a large misfit, larger cells changed the heats by up to 0.2 eV in our three tests, and may change them by more. This state has no moments, and no run started with one on the solute.", "On Ca the Te would change the volume by +9.6 Å³, ends 0.62 Å off the site, and has 4 Pd at 2.70 Å and 4 P at 3.09 Å. On Pd it would change the volume by +19.4 Å³, and has 4 Pd at 2.80 Å, 4 P at 2.81 to 2.84 Å and 4 Ca at 3.21 to 3.24 Å.", "No site between the atoms was calculated. Each cell was relaxed again after the Te had been pushed 0.3 Å off its place, so that no symmetry could hold it. That lowered the cell's energy by 0.37 eV for the lone Te on Ca, and the results above are for that form. A lower form may still have been missed. Zero-point motion and the entropy of vibrations are left out.", "The remaining notes are on the crystal's structure and ground state.", "Learned potentials relaxed some other structures of this formula and put them higher, and DFT didn't calculate them, so one may still be lower."]}, "run_times": {"this_property": ["Choice of a supercell: 3 s on 16 vCPUs (AMD EPYC).", "r²SCAN single point, 11 runs: from 20 s (5 atoms, 2,000 k-points) to 6.0 min (50 atoms, 200 k-points) on 16 vCPUs (AMD EPYC), summing to 23 min.", "r²SCAN relaxation in a fixed cell, 10 runs (50 atoms, 3×3×3 k-mesh): from 38 s (4 steps) to 1.8 min (6 steps) on 16 vCPUs (AMD EPYC), summing to 11 min.", "Together these used 9.0 vCPU-hours.", "Its runs, timed or not, include those on the perfect crystal, but not any shared ones behind its elements' energies and its competing phases."]}}